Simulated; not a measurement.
{"formula": "FeSc2TiO6", "space_group": "P1", "property": "infrared spectrum", "method": {"name": "r²SCAN+U (U = 2.5 eV on Fe and 1.4 eV on Ti), from the harmonic vibrations at Γ and the Born charges, with those charges from Berry phases, and with the electronic permittivity in HSE06", "program": "dft", "known_error": "In our tests of r²SCAN on 200 measured infrared and Raman lines of 41 crystals, half of the frequencies were within 1.6% and nine in ten within 7%, soft ones worst, but no intensity was compared with a measurement; none of those tests was on a magnet."}, "notes": ["In our tests HSE06's electronic permittivity was 5% below the measured one in MnO, and 7 to 25% below PBEsol+U's in four oxides.", "By symmetry, the optical modes are 27A, seen in both Raman and infrared spectra.", "Only a few kinds of bond are examined in naming a mode's motion, so it may also stretch others.", "The lines are at their harmonic, transverse frequencies. Stability away from Γ wasn't calculated. Intensities are areas, averaged over directions and for a mole of the formula as it's written. A relative one has the largest as 100. Only the main shares of the kinetic energy are given.", "The remaining notes are on the crystal's structure and ground state.", "In our tests on oxides, the gap in r²SCAN with a U missed measured ones by 0.5 eV on average, and was about as often too wide as too narrow.", "r²SCAN+U can choose the wrong magnetic order, or give one to a crystal that really has none."], "caution": "Some of these results are doubtful; see the notes after them.", "structure": {"cell": {"a": 5.223, "b": 5.236, "c": 5.545, "alpha": 117.22, "beta": 90.99, "gamma": 119.59}, "sites": [["Fe", "1a", 0, 0, 0], ["Sc", "1a", 0.2163, 0.4323, 0.6403], ["Sc", "1a", 0.7182, 0.436, 0.14], ["Ti", "1a", 0.5098, 0.0167, 0.5169], ["O", "1a", 0.1431, 0.5616, 0.3366], ["O", "1a", 0.3226, 0.2151, 0.8153], ["O", "1a", 0.4086, 0.196, 0.3259], ["O", "1a", 0.6124, 0.9241, 0.8226], ["O", "1a", 0.7854, 0.9231, 0.3365], ["O", "1a", 0.8976, 0.4973, 0.8127]], "relaxed_in": "r²SCAN+U (U = 2.5 eV on Fe and 1.4 eV on Ti)", "starting_structure": "a calculated one from the Alexandria database"}, "values": {"infrared_active_lines": 27, "strongest_line_cm-1": 282, "its_intensity_km_per_mol": 1477, "total_intensity_km_per_mol": 12325, "highest_polar_longitudinal_frequency_cm-1": 768, "lines": [{"frequency_cm-1": 159, "symmetry": "A", "relative_intensity": 4, "raman_active": true, "kinetic_energy": "Fe 60%, Sc 21%"}, {"frequency_cm-1": 211, "symmetry": "A", "relative_intensity": 4, "raman_active": true, "kinetic_energy": "Fe 63%, O 17%, Sc 16%"}, {"frequency_cm-1": 220, "symmetry": "A", "relative_intensity": 12, "raman_active": true, "kinetic_energy": "Fe 49%, Sc 26%, O 18%"}, {"frequency_cm-1": 228, "symmetry": "A", "relative_intensity": 12, "raman_active": true, "kinetic_energy": "Sc 43%, Fe 32%, Ti 19%"}, {"frequency_cm-1": 247, "symmetry": "A", "relative_intensity": 3, "raman_active": true, "kinetic_energy": "Sc 47%, O 27%, Ti 22%"}, {"frequency_cm-1": 251, "symmetry": "A", "relative_intensity": 14, "raman_active": true, "kinetic_energy": "Sc 46%, Ti 28%, O 19%"}, {"frequency_cm-1": 271, "symmetry": "A", "relative_intensity": 53, "raman_active": true, "kinetic_energy": "O 57%, Sc 40%"}, {"frequency_cm-1": 282, "symmetry": "A", "relative_intensity": 100, "raman_active": true, "kinetic_energy": "O 57%, Sc 38%"}, {"frequency_cm-1": 285, "symmetry": "A", "relative_intensity": 26, "raman_active": true, "kinetic_energy": "O 71%, Sc 26%"}, {"frequency_cm-1": 308, "symmetry": "A", "relative_intensity": 63, "raman_active": true, "kinetic_energy": "O 77%"}, {"frequency_cm-1": 313, "symmetry": "A", "relative_intensity": 48, "raman_active": true, "kinetic_energy": "O 58%, Sc 33%"}, {"frequency_cm-1": 341, "symmetry": "A", "relative_intensity": 21, "raman_active": true, "kinetic_energy": "O 49%, Sc 32%, Ti 19%"}, {"frequency_cm-1": 346, "symmetry": "A", "relative_intensity": 79, "raman_active": true, "kinetic_energy": "O 62%, Sc 26%"}, {"frequency_cm-1": 364, "symmetry": "A", "relative_intensity": 17, "raman_active": true, "kinetic_energy": "O 86%"}, {"frequency_cm-1": 400, "symmetry": "A", "relative_intensity": 64, "raman_active": true, "kinetic_energy": "O 88%"}, {"frequency_cm-1": 404, "symmetry": "A", "relative_intensity": 12, "raman_active": true, "kinetic_energy": "O 50%, Ti 25%, Sc 22%"}, {"frequency_cm-1": 425, "symmetry": "A", "relative_intensity": 96, "raman_active": true, "kinetic_energy": "O 88%"}, {"frequency_cm-1": 442, "symmetry": "A", "relative_intensity": 37, "raman_active": true, "kinetic_energy": "O 61%, Ti 23%"}, {"frequency_cm-1": 444, "symmetry": "A", "relative_intensity": 31, "raman_active": true, "kinetic_energy": "O 69%, Ti 16%"}, {"frequency_cm-1": 456, "symmetry": "A", "relative_intensity": 19, "raman_active": true, "kinetic_energy": "O 66%, Ti 21%"}, {"frequency_cm-1": 479, "symmetry": "A", "relative_intensity": 16, "raman_active": true, "kinetic_energy": "O 93%"}, {"frequency_cm-1": 503, "symmetry": "A", "relative_intensity": 53, "raman_active": true, "kinetic_energy": "O 90%", "motion": "stretches Ti–O and Fe–O"}, {"frequency_cm-1": 507, "symmetry": "A", "relative_intensity": 37, "raman_active": true, "kinetic_energy": "O 90%", "motion": "stretches Ti–O and Fe–O"}, {"frequency_cm-1": 555, "symmetry": "A", "relative_intensity": 3, "raman_active": true, "kinetic_energy": "O 97%"}, {"frequency_cm-1": 557, "symmetry": "A", "relative_intensity": 1, "raman_active": true, "kinetic_energy": "O 95%"}, {"frequency_cm-1": 623, "symmetry": "A", "relative_intensity": 6, "raman_active": true, "kinetic_energy": "O 99%"}, {"frequency_cm-1": 676, "symmetry": "A", "relative_intensity": 4, "raman_active": true, "kinetic_energy": "O 99%", "motion": "stretches Ti–O and Fe–O"}]}, "ground_state": {"method": "r²SCAN+U", "program": "dft", "energy_above_hull_meV_per_atom": 24, "magnetic_order": "antiferromagnetic"}, "notes_on_the_results": {"notes": ["The second strongest line, at 425 cm⁻¹, is 96% as strong as the strongest, so a small error could make them change places.", "The Born charges, as means over directions and each element's atoms, are 2.38 for Fe, 4.03 for Sc, 5.19 for Ti and −2.61 for O. A line's dipole needn't follow from the mean Born charges, since their principal values run from −3.99 to −1.45 for O."]}, "run_times": {"this_property": ["r²SCAN+U finite-difference Γ-point phonons with their ground state (20 atoms, 75 k-points, spin-polarised): 34 min on 16 vCPUs (Intel Xeon).", "r²SCAN+U single point with Berry-phase polarisation, 61 runs (20 atoms, 144 k-points, spin-polarised): 42 s to 3.2 min each on 16 vCPUs, summing to 77 min.", "HSE06 single point (20 atoms, 24 k-points, spin-polarised): 16 min on 16 vCPUs (Intel Xeon).", "HSE06 DFPT permittivity and Born charges with their ground state (20 atoms, 24 k-points, further k-points of its own for the field's response, spin-polarised): 8.3 min on 32 vCPUs (Intel Xeon).", "Together these used 38 vCPU-hours."]}}